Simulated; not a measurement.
{"formula": "Mo0.233Mn0.767B", "space_group": "Cmcm", "property": "random alloy", "of": {"alloy": "Mo1-xMnxB", "x": 0.767}, "method": {"name": "r²SCAN on a special quasirandom cell of 60 atoms, at 0 K and without the entropy of mixing", "program": "The DFT code, and icet 4.0 for the arrangement", "known_error": "We have no test on such alloys, and in our tests on eight alloys of two metals, the mixing energy missed the measured or fitted one by 17 meV per atom on average, and by 48 in Cu–Au."}, "notes": ["The cell's spins were started in the ferromagnetic order that was found for MnB. No other start was tried, so a lower state may exist, and a real alloy's spins may be disordered. The mixing energy is taken from each end member's own lowest state, which for MoB has no moments.", "In our tests on metals, r²SCAN made strong magnets' moments 14% too large on average, and gave moments to many that have no magnetic order, which can also shift a mixing energy.", "The distances are means over each shared site's 7 nearest atoms."], "values": {"mixing_energy_meV_per_atom": 35.1, "interaction_parameter_eV_per_shared_site": 0.392, "formation_energy_eV_per_atom": -0.435, "net_spin_moment_μB_per_atom": 0.91, "mean_sizes_of_spin_moments_in_atomic_spheres_μB": {"Mn": 2.46, "Mo": 0.05, "B": 0.08}, "density_g_per_cm3": 6.93, "volume_Å3_per_atom": 9.03, "volume_above_vegards_law_percent": 2.8, "mean_nearest_neighbour_distances_Å": {"Mo–B": 2.29, "Mn–B": 2.24}}, "structure": {"cell": {"a": 3.055, "b": 7.944, "c": 2.976}, "sites": [[{"Mo": 0.233, "Mn": 0.767}, "4c", 0, 0.1451, 0.25], ["B", "4c", 0, 0.4353, 0.25]], "relaxed_in": "r²SCAN", "starting_structure": "one between the relaxed MoB and MnB, both begun in the structure of MoB, which is a calculated one from the Materials Project"}, "ground_state": {"method": "r²SCAN", "program": "dft", "energy_above_hull_meV_per_atom": 46}, "notes_on_the_results": {"notes": ["Among measured and predicted phases the hull is of MnB (Pnma) and MoB (I4_1/amd), and lies 11 meV per atom below the end members in this structure, from which the mixing energy is taken.", "The mixing energy takes the end members on the cell's own k-points, and would be 35.0 meV per atom with them on their usual meshes. In our tests on small cells of metals, the k-points left errors of up to 4 meV per atom in the mixing energy.", "The structure is the supercell's average, in MoB's symmetry, and the atoms lie up to 0.09 Å from its sites. A learned potential took the relaxation's first steps, and DFT finished it.", "The formation energy is relative to antiferromagnetic δ-Mn (lower in r²SCAN than its usual form), bcc Mo and α-rhombohedral B."]}, "run_times": {"this_property": ["r²SCAN single point, 4 runs (4 atoms): from 5 s (200 k-points, spin-polarised) to 6 s (768 k-points, light settings) on 4 vCPUs (AMD EPYC), summing to 22 s.", "r²SCAN relaxation (4 atoms, 864 k-points, 7 steps): 8 s on 4 vCPUs (AMD EPYC).", "r²SCAN relaxation (4 atoms, 5,400 k-points, 7 steps): 11 s on 16 vCPUs (AMD EPYC).", "r²SCAN single point with band energies (4 atoms, 1,080 k-points, bands at 807 k-points): 6 s on 4 vCPUs (AMD EPYC).", "The learned potential PET-OMat, first guess at the structure, which DFT may not use (4 atoms): 9 s on 4 vCPUs (AMD EPYC).", "r²SCAN single point, 21 runs: from 5 s (4 atoms, 900 k-points, light settings) to 12 s (8 atoms, 450 k-points, spin-polarised, light settings) on 4 vCPUs (Intel Xeon), summing to 2.9 min.", "r²SCAN single point, 8 runs: from 6 s (16 atoms, 288 k-points, spin-polarised, light settings) to 6.4 min (60 atoms, 180 k-points, spin-polarised) on 16 vCPUs (Intel Xeon), summing to 8.0 min.", "r²SCAN relaxation, 7 runs (spin-polarised): from 9 s (4 atoms, 1,200 k-points, 8 steps) to 7.1 min (60 atoms, 80 k-points, 6 steps) on 16 vCPUs (Intel Xeon), summing to 8.6 min.", "r²SCAN single point with band energies (4 atoms, 6,336 k-points, bands at 1,002 k-points, spin-polarised): 24 s on 16 vCPUs (Intel Xeon).", "The learned potential PET-OMat, relaxations of the shaken end members, with the choice of their supercell (60 atoms): 22 s on 4 vCPUs (AMD EPYC).", "icet and the learned potential PET-OMat, search for a special quasirandom structure, and its relaxation to start DFT from (60 atoms): 28 s on 4 vCPUs (AMD EPYC).", "Together these used 4.9 vCPU-hours.", "Its runs, timed or not, include those on its pure end members."]}}